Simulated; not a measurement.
{"material": "amorphous SiO₂/largely crystalline HfO₂ with an oxide layer of 75% Sc and 25% Mg", "family": "dipole layers between amorphous silica and largely crystalline hafnia", "design": {"dopant": "Mg", "codopant": "Sc", "share": 75}, "added_cations_1e14_per_cm2": {"Mg": 1.81, "Sc": 5.44}, "method": "Learned potentials made this structure. NEP89 quenched the two films, and PET-MAD relaxed them, and then, with every mass set to 25 u, melted the middle of the stack at 5000 K, held it at 3200 K for 4.5 ps, cooled it to 1400 K in 9 ps and then to 100 K, and relaxed it. r²SCAN at 500 eV (PAW, Γ point, dipole correction) then relaxed it for up to 12 steps, towards 0.12 eV/Å. Atoms tagged 0 stayed where the potentials put them, and those tagged 2 moved as one body. The undoped stacks' and crystalline oxides' values were calculated beforehand in the DFT code, with the same PAW files. A threshold shift is the vacuum step of a blank, which is the same stack with a layer of HfO₂, less this stack's.", "check_against_measurements": "This method missed its check: for six elements, differences between mean shifts were 0.32 V off, where 0.25 was allowed and predicting no change gives 0.44. That supports a large change's direction, and not its size. The other quantities are unchecked. Measured with Sc alone, in other stacks: −0.05 V for a whole film of its oxide, with fixed charge taken out (Adachi et al., ECS Transactions 11(4), 157, 2007).", "limits": "There is no silicon channel, gate metal or fixed charge, and the layer was put at the interface by hand. The potentials have no explicit long-range electrostatics. PET-MAD's energies favour large dipoles more than r²SCAN's do, so it probably exaggerates differences between layers. The slab's free faces can set its gap. The melt's height is fixed by an assumed volume for each oxide, which the added thickness mostly repeats.", "note": "This is one small glass. Its step scatters from glass to glass by 0.6 to 1.2 V, depending on the layer, so only the mean of many is a prediction. A state's shares are as the DFT code divides it among the atoms, and another division would give other shares.", "zero_of_the_shifts": "The blank only adds HfO₂ to HfO₂, which should shift nothing, yet its vacuum step lies 0.26 ± 0.05 V from that of the stack with no layer, for an unknown cause. So the zero of these shifts is unsure by about that much, and those from the blank were mostly more negative than the measured ones. This layer's mean shift is negative from the blank and positive from the stack with no layer, so the calculation doesn't show which way it moves a threshold.", "threshold_shift_of_all_cells_V": {"mean": -0.183, "standard_error": 0.07, "cells": 128, "mean_from_the_stack_with_no_layer": 0.082}, "r2SCAN": {"vacuum_step_hafnia_less_silica_eV": -2.167, "slab_gap_eV": 3.96, "highest_filled_state_shares": {"O": 0.95, "Si": 0.04, "Hf": 0.0, "Mg": 0.01, "Sc": 0.0}, "lowest_empty_state_shares": {"O": 0.42, "Si": 0.0, "Hf": 0.56, "Mg": 0.0, "Sc": 0.01}, "threshold_shift_V": 0.306, "largest_force_left_eV_per_angstrom": 0.078, "dopants": {"Mg": {"effective_coordination_number": 3.91, "oxygen_bond_angstrom": 1.987, "share_of_its_oxygens_on_Si": 0.67, "share_of_its_oxygens_on_Hf": 0.56}, "Sc": {"effective_coordination_number": 4.3, "oxygen_bond_angstrom": 2.062, "share_of_its_oxygens_on_Si": 0.48, "share_of_its_oxygens_on_Hf": 0.57}}, "Si_O_Si_bridges": 40, "oxygens_on_one_Si": 16, "O_O_bonds": 0}, "structure_from_the_learned_potentials": {"cell_angstrom": [10.5, 10.5, 28.0], "elements": "O O O O Si O Si O O O O O Si O O Si Si Si O Si Si O O O Si O Si O O Si O O O Si O O O O O Si Si O O Si O O O O O Si Si O O O O O O Si Si O Si O O O Si Si O O Si O O Si O Hf Hf O O O O O O O O O O O O Hf O O Hf Hf O O O Hf Hf O O Hf O Hf Hf O Hf Hf Hf Hf O O Hf O Hf O O O O O O O O O O Hf O O O O Hf Hf Hf Hf O O O O Hf O Hf O O Hf O O O O Mg O O O Sc O O O Sc Sc Sc Mg O O O Sc Sc", "tags": "0100111100100001010001101111000100100000111011001000101111110001101011012121122222111221122212221112111211211122221211112111212221121222222121111111111111111111111", "positions_angstrom": [[7.958, 3.794, 7.478], [6.246, 8.709, 9.849], [5.118, 6.359, 5.178], [9.864, 5.05, 5.927], [3.194, 9.036, 9.409], [0.823, 3.301, 9.759], [5.551, 2.704, 12.479], [6.608, 1.472, 12.632], [9.252, 0.925, 7.629], [0.346, 1.408, 5.496], [4.564, 2.624, 11.212], [6.62, 9.999, 7.492], [1.799, 3.466, 8.44], [5.679, 4.941, 7.267], [5.818, 0.955, 5.319], [9.691, 6.179, 14.253], [1.825, 1.175, 6.174], [7.742, 8.192, 13.644], [1.164, 7.209, 6.385], [4.845, 2.131, 5.87], [5.746, 4.946, 5.634], [6.025, 3.774, 9.508], [1.56, 8.746, 15.04], [1.703, 10.051, 6.179], [0.83, 2.831, 11.314], [8.662, 9.487, 13.861], [6.852, 7.669, 10.885], [3.99, 5.098, 10.728], [5.318, 7.782, 7.508], [0.31, 5.913, 6.959], [3.46, 8.271, 5.833], [9.954, 2.228, 12.038], [8.858, 8.914, 8.658], [5.643, 9.071, 8.441], [3.798, 7.602, 9.877], [2.117, 8.838, 8.258], [7.311, 4.863, 5.169], [4.976, 3.59, 5.118], [1.847, 2.175, 7.462], [2.095, 8.552, 6.66], [9.386, 7.479, 9.306], [0.903, 9.884, 12.643], [8.273, 0.527, 10.249], [9.296, 1.217, 6.0], [8.352, 6.651, 13.398], [3.348, 3.502, 8.928], [4.357, 10.012, 8.759], [9.771, 6.56, 7.984], [8.034, 6.877, 10.121], [6.4, 3.652, 7.951], [5.002, 7.804, 5.908], [8.697, 2.614, 5.424], [0.055, 7.618, 10.364], [8.28, 0.032, 5.45], [0.202, 0.037, 9.906], [0.118, 5.816, 17.454], [1.3, 3.931, 12.396], [9.224, 10.493, 9.053], [1.51, 10.154, 14.256], [0.522, 6.47, 13.361], [6.719, 10.214, 5.855], [3.318, 1.574, 5.596], [5.481, 2.404, 7.38], [1.837, 1.54, 11.371], [1.279, 0.06, 11.118], [8.514, 4.124, 5.981], [2.51, 9.587, 10.752], [6.064, 8.851, 5.23], [4.478, 3.74, 10.044], [7.275, 8.618, 12.13], [1.253, 4.799, 7.691], [4.027, 6.63, 11.156], [6.27, 2.476, 21.059], [8.886, 9.398, 18.625], [7.735, 2.473, 22.451], [7.698, 9.775, 16.844], [4.902, 4.203, 19.194], [1.017, 5.976, 21.062], [1.018, 9.48, 21.058], [1.02, 2.479, 21.068], [8.993, 9.489, 20.861], [3.781, 7.73, 22.818], [10.242, 0.852, 19.092], [1.69, 3.56, 14.891], [8.701, 1.693, 14.392], [6.587, 4.222, 22.881], [3.744, 9.49, 20.862], [2.252, 5.28, 13.753], [6.601, 7.772, 14.754], [3.78, 4.228, 22.828], [5.157, 7.724, 21.352], [7.74, 5.973, 22.45], [4.866, 2.581, 17.202], [1.342, 7.729, 22.87], [8.996, 2.477, 20.869], [5.151, 0.726, 21.351], [6.174, 4.214, 17.391], [7.759, 0.69, 18.946], [10.373, 9.52, 17.157], [10.401, 0.729, 21.353], [5.827, 0.986, 15.519], [3.72, 9.354, 18.74], [0.853, 0.862, 17.374], [6.593, 7.724, 22.877], [3.816, 6.081, 18.685], [6.283, 0.723, 17.497], [7.74, 9.478, 22.447], [3.548, 2.496, 18.687], [10.126, 4.143, 19.319], [5.072, 9.448, 17.276], [2.49, 5.976, 22.447], [6.267, 9.475, 21.062], [2.488, 2.477, 22.456], [9.027, 4.228, 22.825], [10.15, 7.799, 19.265], [1.336, 0.726, 22.88], [10.271, 2.62, 17.125], [7.842, 7.566, 18.208], [4.867, 7.728, 19.323], [0.501, 0.666, 15.126], [9.027, 0.726, 22.826], [7.759, 4.509, 18.543], [2.562, 4.432, 18.278], [9.172, 6.006, 18.8], [6.584, 0.726, 22.876], [1.908, 5.953, 15.72], [3.778, 0.729, 22.824], [1.339, 4.23, 22.882], [10.405, 7.729, 21.349], [8.867, 2.566, 18.692], [0.916, 7.567, 16.536], [10.404, 4.226, 21.356], [2.575, 7.724, 18.033], [8.994, 5.979, 20.865], [9.032, 7.73, 22.818], [3.747, 5.974, 20.865], [2.489, 9.481, 22.446], [3.745, 2.481, 20.87], [5.152, 4.222, 21.356], [9.7, 7.208, 15.507], [6.268, 5.972, 21.066], [1.218, 4.195, 16.771], [9.65, 4.6, 14.62], [4.897, 0.798, 19.152], [4.716, 2.687, 13.872], [5.627, 6.804, 11.617], [1.057, 7.699, 11.94], [2.415, 0.396, 18.559], [2.351, 2.259, 16.977], [2.817, 6.84, 12.2], [8.344, 0.705, 12.224], [6.604, 4.442, 15.463], [7.448, 2.443, 17.103], [2.929, 0.372, 14.278], [10.374, 2.832, 14.034], [3.899, 1.718, 15.29], [6.934, 2.481, 14.755], [9.065, 10.437, 15.44], [5.265, 6.091, 17.279], [4.177, 5.442, 13.968], [6.512, 3.996, 12.728], [6.425, 7.996, 16.798], [6.068, 5.577, 13.854]]}, "structure_after_r2SCAN": {"cell_angstrom": [10.5, 10.5, 28.0], "elements": "O O O O Si O Si O O O O O Si O O Si Si Si O Si Si O O O Si O Si O O Si O O O Si O O O O O Si Si O O Si O O O O O Si Si O O O O O O Si Si O Si O O O Si Si O O Si O O Si O Hf Hf O O O O O O O O O O O O Hf O O Hf Hf O O O Hf Hf O O Hf O Hf Hf O Hf Hf Hf Hf O O Hf O Hf O O O O O O O O O O Hf O O O O Hf Hf Hf Hf O O O O Hf O Hf O O Hf O O O O Mg O O O Sc O O O Sc Sc Sc Mg O O O Sc Sc", "tags": "0100111100100001010001101111000100100000111011001000101111110001101011012121122222111221122212221112111211211122221211112111212221121222222121111111111111111111111", "positions_angstrom": [[7.958, 3.794, 7.478], [6.27, 8.735, 9.835], [5.118, 6.359, 5.178], [9.864, 5.05, 5.927], [3.208, 9.023, 9.388], [0.79, 3.323, 9.715], [5.62, 2.759, 12.348], [6.685, 1.546, 12.561], [9.252, 0.925, 7.629], [0.346, 1.408, 5.496], [4.581, 2.59, 11.132], [6.62, 9.999, 7.492], [1.799, 3.466, 8.44], [5.679, 4.941, 7.267], [5.818, 0.955, 5.319], [9.767, 6.237, 14.137], [1.825, 1.175, 6.174], [7.844, 8.245, 13.54], [1.164, 7.209, 6.385], [4.845, 2.131, 5.87], [5.746, 4.946, 5.634], [6.032, 3.807, 9.5], [1.649, 8.85, 14.879], [1.703, 10.051, 6.179], [0.88, 2.851, 11.254], [8.764, 9.547, 13.719], [6.895, 7.682, 10.832], [4.007, 5.092, 10.749], [5.318, 7.782, 7.508], [0.31, 5.913, 6.959], [3.46, 8.271, 5.833], [10.033, 2.237, 11.988], [8.858, 8.914, 8.658], [5.643, 9.071, 8.441], [3.837, 7.593, 9.82], [2.117, 8.838, 8.258], [7.311, 4.863, 5.169], [4.976, 3.59, 5.118], [1.847, 2.175, 7.462], [2.095, 8.552, 6.66], [9.4, 7.484, 9.289], [0.918, 9.972, 12.552], [8.294, 0.536, 10.222], [9.296, 1.217, 6.0], [8.426, 6.693, 13.279], [3.342, 3.536, 8.916], [4.357, 10.012, 8.759], [9.771, 6.56, 7.984], [8.05, 6.859, 10.078], [6.4, 3.652, 7.951], [5.002, 7.804, 5.908], [8.697, 2.614, 5.424], [0.061, 7.651, 10.344], [8.28, 0.032, 5.45], [0.224, 0.057, 9.83], [0.2, 5.953, 17.261], [1.371, 3.952, 12.317], [9.23, 10.493, 9.026], [1.602, 10.254, 14.096], [0.593, 6.517, 13.244], [6.719, 10.214, 5.855], [3.318, 1.574, 5.596], [5.481, 2.404, 7.38], [1.902, 1.569, 11.237], [1.302, 0.101, 11.024], [8.514, 4.124, 5.981], [2.504, 9.563, 10.725], [6.064, 8.851, 5.23], [4.484, 3.75, 10.016], [7.327, 8.643, 12.051], [1.253, 4.799, 7.691], [4.072, 6.642, 11.109], [6.369, 2.624, 20.802], [8.956, 9.523, 18.401], [7.833, 2.621, 22.195], [7.752, 9.876, 16.656], [5.012, 4.348, 18.954], [1.116, 6.124, 20.805], [1.116, 9.628, 20.802], [1.118, 2.627, 20.812], [9.091, 9.637, 20.604], [3.88, 7.878, 22.561], [10.334, 0.998, 18.87], [1.791, 3.646, 14.777], [8.785, 1.75, 14.277], [6.686, 4.369, 22.624], [3.843, 9.638, 20.605], [2.337, 5.349, 13.633], [6.686, 7.847, 14.626], [3.878, 4.376, 22.572], [5.256, 7.872, 21.095], [7.838, 6.121, 22.194], [4.937, 2.731, 16.96], [1.441, 7.877, 22.614], [9.094, 2.625, 20.612], [5.25, 0.874, 21.094], [6.263, 4.341, 17.148], [7.85, 0.825, 18.731], [10.424, 9.656, 16.931], [10.5, 0.877, 21.097], [5.894, 1.088, 15.324], [3.799, 9.475, 18.501], [0.936, 0.985, 17.165], [6.691, 7.872, 22.62], [3.914, 6.218, 18.435], [6.362, 0.837, 17.28], [7.838, 9.626, 22.191], [3.653, 2.656, 18.461], [10.228, 4.271, 19.058], [5.119, 9.595, 17.029], [2.588, 6.124, 22.191], [6.365, 9.623, 20.805], [2.587, 2.625, 22.199], [9.126, 4.376, 22.568], [10.253, 7.94, 19.004], [1.434, 0.874, 22.623], [10.329, 2.724, 16.873], [7.91, 7.696, 18.023], [4.987, 7.864, 19.062], [0.608, 0.783, 14.954], [9.125, 0.873, 22.569], [7.852, 4.641, 18.294], [2.658, 4.575, 18.094], [9.231, 6.146, 18.559], [6.683, 0.874, 22.62], [1.997, 6.063, 15.578], [3.876, 0.877, 22.568], [1.437, 4.378, 22.626], [10.503, 7.877, 21.092], [8.951, 2.703, 18.443], [0.99, 7.69, 16.375], [10.502, 4.374, 21.1], [2.667, 7.844, 17.824], [9.093, 6.127, 20.608], [9.13, 7.878, 22.561], [3.845, 6.122, 20.608], [2.587, 9.629, 22.189], [3.843, 2.629, 20.613], [5.25, 4.37, 21.099], [9.765, 7.32, 15.351], [6.367, 6.12, 20.809], [1.279, 4.322, 16.619], [9.751, 4.673, 14.56], [4.982, 0.942, 18.916], [4.785, 2.827, 13.74], [5.672, 6.818, 11.563], [1.128, 7.788, 11.866], [2.486, 0.469, 18.32], [2.414, 2.395, 16.832], [2.871, 6.917, 12.137], [8.428, 0.753, 12.166], [6.72, 4.549, 15.245], [7.51, 2.565, 16.897], [3.02, 0.465, 14.077], [10.476, 2.889, 13.96], [3.971, 1.821, 15.112], [7.028, 2.577, 14.58], [9.162, 10.508, 15.286], [5.351, 6.216, 17.036], [4.255, 5.537, 13.85], [6.563, 4.071, 12.519], [6.454, 8.104, 16.628], [6.136, 5.662, 13.645]]}, "run_times": ["melt and quench of 2 cells with the learned potential PET-MAD, 64 runs (163 atoms): 2,967 to 6,470 s each on 4 vCPUs (AMD EPYC, Intel Xeon).", "r²SCAN relaxation, 128 runs (163 atoms): 99 to 826 s each on 16 vCPUs (AMD EPYC, Intel Xeon).", "HSE06 single point, 4 runs (163 atoms): 669 to 952 s each on 16 vCPUs (Intel Xeon)."]}